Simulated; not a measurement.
{"step": "acac* + H2O2* → Hacac* + OOH*", "abbreviations": {"Hacac": "acetylacetone (enol), C5H8O2", "acac": "acetylacetonate, C5H7O2"}, "face": "Ni(111)", "about": "Part of a network of reactions for the thermal atomic layer deposition of Ni on itself. The slab was cut from the crystal at rev-vdW-DF2's lattice (a = 3.497 Å), and is 6.1 Å thick, with its lowest 50% of atoms held. It's a magnet in rev-vdW-DF2, with up to 0.7 μB on an atom, and the learned potentials that proposed its structures take no spin. In rev-vdW-DF2's tests of this slab with Cl, CO and an adatom, a finer k-mesh than the energies' moved an energy of adsorption by up to 0.01 eV (0.8%), a wider cell (where the site was the same) by 0.007 eV (0.4%), and more held layers by 0.01 eV (0.6%), where the percentages are of those energies' mean size. r²SCAN+rVV10 makes the clean slab a stronger magnet than rev-vdW-DF2 does (0.81 μB an atom against 0.65), and can stand apart on it: counted from CH₄ and H₂, it puts a C atom 0.48 eV higher, against at most 0.13 on the pure metals without spin.", "method": "Plane-wave PAW DFT in our DFT code. rev-vdW-DF2 made the structures and vibrations, from starts that learned potentials proposed, and r²SCAN+rVV10, optB88-vdW and RPBE are single points on those structures. optB88-vdW is close kin to rev-vdW-DF2, so their agreement shows little, and RPBE has no dispersion, so it binds large fragments too weakly. A star marks what is adsorbed. Each fragment is alone in its cell on a clean face, where a film that grows is crowded and rough. Energies are electronic, with no zero-point energy unless they say so. The slab is Ni64, with its lowest 32 atoms held, in a cell of 0.85 nm² by 22.5 Å, with a dipole correction. Its k-mesh is 2×2 shifted for structures and 3×3 shifted for energies, which are extrapolated from a Gaussian smearing of 0.2 eV. Each energy had a search for lower electronic states. rev-vdW-DF2's also tested for a magnet, and the other methods have spin only where it found one. Wavenumbers are with the slab held still, so by the reduced mass the stretch of a bond to one of its atoms is too low, by up to about half where that atom is much the lighter. Reactants and products are each at their lowest found, and apart, from runs that aren't among those timed here. Atoms count as bonded within 1.22 times the sum of their covalent radii plus 0.1 Å, and hollows of different stacking aren't told apart.", "search": "The learned potential PET-MAD began 18 scans and 40 guesses with the bonds half made, and refined the lowest, which it also tried at 24 other places. Another learned potential climbed from 32 copies of the lowest tops. DFT tried 3 of the lowest paths, and a lower one may exist. Moves between sites and conformers are taken to be faster than the step. One calculator jumped between all these structures, which is the likely cause of any warning on its trajectory's energy.", "known_errors": ["Against 15 barriers of small molecules on Ru, Rh, Ir and NiAl, derived from measurements (three are those of functionals that match molecular beams, one of them RPBE), the mean absolute error was 0.41 eV (46% of the mean size) in rev-vdW-DF2, 0.50 (55%) in r²SCAN+rVV10, 0.35 (39%) in optB88-vdW and 0.16 (18%) in RPBE. On average rev-vdW-DF2 put the 7 from the gas 0.56 eV (77%) too low, the 5 splittings on the surface 0.29 eV (31%) too low and the 3 recombinations 0.28 eV (22%) too high. In rev-vdW-DF2, 29 differences between them of over 0.2 eV (0.87 on average) were 58% off, and 86% had the right sign. So rev-vdW-DF2 missed our pass mark (0.2 eV and 25%, with differences under 50% off and 85% right in sign). RPBE met it. Trends between faces are barely tested. No measured case had a halogen, a precursor or a large ligand, or was on Mo or a silicide.", "A random 162 steps were searched again on PET-MAD alone, about three times as hard and from another seed. In rev-vdW-DF2 its top was over 0.1 eV lower (about 14% of a typical barrier) in 24, and that much higher in 11. Only 10 of the lower ones were converged saddles that lead to the products, and those were at most 0.5 eV lower.", "As a test of the program alone, VASP made r²SCAN+rVV10 single points on the same structures for 1099 steps of smaller fragments without spin. Its barriers differed from our DFT code's by a mean 0.004 eV (0.6% of their mean size), and by at most 0.03."], "outcome": "On the lowest proposed path DFT couldn't converge this step's saddle, so the barrier is only an estimate, which may be too high or too low. The top is no stationary point: DFT relaxed it with its reacting coordinates held where PET-MAD's path was highest, and with springs on any other bond within the adsorbate that was about to part. Its distances from the slab were held too, as a first relaxation slid away from that point or was otherwise unsound. ", "in_rev-vdW-DF2": {"apart": {"acac*": "C to 1 Ni (×2); O to 2 Ni (×2); C to 2 Ni", "H2O2*": "O to 1 Ni", "Hacac*": "C to 1 Ni (×2); O to 2 Ni; C to 2 Ni"}, "at_the_top": {"bonds_to_the_slab_Å": {"C5–Ni(s)": [1.96], "O6–Ni(s)": [1.94, 1.96], "C7–Ni(s)": [2.0], "C9–Ni(s)": [2.09], "O14–Ni(s)": [2.03], "O17–Ni(s)": [1.81]}, "own_bonds_Å": {"C1–C5": 1.51, "C5–O6": 1.38, "C5–C7": 1.49, "C7–C9": 1.41, "C9–C10": 1.5, "C9–O14": 1.4, "O15–O17": 1.5}, "bader_charge_e": -1.06, "bader_charges_e": {"C1": 0.02, "C5": 0.45, "O6": -0.99, "C7": -0.11, "C9": 0.4, "C10": 0.03, "O14": -1.11, "O15": -0.63, "O17": -0.52}, "work_function_eV": {"clean": 5.33, "with_it": 4.53}, "d_band_centre_of_the_bonded_atoms_when_clean_eV": -1.46, "moment_of_the_cell_μB": {"clean": 41.45, "with_it": 40.59}, "largest_move_of_a_slab_atom_Å": 0.25, "wavenumbers_cm-1": "213i 29i 92 110 149 165 171 191 205 207 230 237 278 314 339 369 398 412 451 491 499 541 568 639 657 745 820 842 931 984 990 1007 1096 1137 1173 1183 1216 1257 1338 1359 1403 1404 1412 1417 1474 2900 2903 2972 2974 3005 3029 3047 3207 3364", "structure_Å": "C1 0.00 0.00 2.85; H2 -0.99 0.47 2.93; H3 0.74 0.76 2.54; H4 0.29 -0.39 3.84; C5 -0.01 -1.15 1.86; O6 1.25 -1.62 1.54; C7 -0.95 -2.28 2.03; H8 -0.51 -3.20 2.42; C9 -2.35 -2.14 2.14; C10 -3.21 -3.09 2.92; H11 -2.81 -4.10 2.87; H12 -4.25 -3.09 2.56; H13 -3.24 -2.76 3.98; O14 -2.83 -0.83 2.06; O15 -5.21 0.04 2.79; H16 -5.41 0.84 2.25; O17 -5.56 -1.07 1.84; H18 -3.76 -0.71 2.38; Ni(s) -0.46 -0.56 0.05; Ni(s) 2.01 -0.60 0.07; Ni(s) 0.85 -2.81 0.04; Ni(s) -1.73 -2.73 0.24; Ni(s) -2.93 -0.55 0.05; Ni(s) -5.42 -0.61 0.09"}}, "notes": ["OOH* has no energy, as it relaxed to OH* + O*."], "run_times": ["a search for a fragment's poses with the learned potential PET-MAD (78 atoms): 692 s on 16 vCPUs (AMD EPYC).", "a search for a step's saddles with the learned potential PET-MAD (82 atoms): 4,050 s on 16 vCPUs (Intel Xeon).", "rev-vdW-DF2 search for a saddle and its ends in our DFT code, with the learned potential PET-MAD choosing the steps, 3 runs (82 atoms): 949 to 5,742 s each on 16 vCPUs (AMD EPYC).", "rev-vdW-DF2 relaxation of a slab in our DFT code (64 atoms): 78 s on 16 vCPUs (AMD EPYC).", "rev-vdW-DF2 single point on a slab in our DFT code, with a search for lower electronic states, 3 runs (64 to 82 atoms): 145 to 168 s each on 16 vCPUs (AMD EPYC, Intel Xeon).", "r²SCAN+rVV10 single point on a slab in our DFT code, with a search for lower electronic states, 2 runs (64 to 82 atoms): 550 to 621 s each on 16 vCPUs (AMD EPYC, Intel Xeon).", "optB88-vdW single point on a slab in our DFT code, with a search for lower electronic states, 2 runs (64 to 82 atoms): 158 to 186 s each on 16 vCPUs (AMD EPYC).", "RPBE single point on a slab in our DFT code, with a search for lower electronic states, 2 runs (64 to 82 atoms): 182 to 316 s each on 16 vCPUs (AMD EPYC, Intel Xeon).", "searches for saddles and their ends with a learned potential, and not DFT (82 atoms): 43 s on one shared H100.", "rev-vdW-DF2 relaxation of a held top in our DFT code, with the learned potential PET-MAD choosing the steps (82 atoms): 389 s on 16 vCPUs (Intel Xeon).", "rev-vdW-DF2 force constants of an adsorbate by finite differences in our DFT code, 3 runs (82 atoms): 712 to 1,612 s each on 16 vCPUs (AMD EPYC, Intel Xeon)."]}